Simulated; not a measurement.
{"formula": "SnGeO4", "space_group": "I4_1md", "property": "point defect", "of": {"defect": "F on O's site", "site": ["O", "8b", 0, 0.1944, 0.7327]}, "method": {"name": "HSE06 supercell at one k-point, with the atoms held where r²SCAN left them after a search in PBEsol, and corrected for its size", "program": "VASP 6.6.1, with our DFT code for the band gap and the permittivities, and pydefect 0.10.1 for the correction"}, "notes": ["Charges from +1 to −1 were calculated, in a supercell of 96 atoms whose images lie 11.0 Å apart. There, at one mean-value k-point, away from Γ, VASP relaxed twelve defect structures with PBEsol, and then, with r²SCAN, the best at each charge that the defect held. A relaxation stops, often at its first step in the second functional, once it is predicted to gain under 4 meV more in the first or 8 meV in the second, and that gain is counted. One that runs out of steps may have up to 50 meV left. The size correction (after Kumagai and Oba) uses a static permittivity of 10.1 to 17.8 by axis. Of two sites it is on the one that is lowest at a charge of +1, by 0.05 eV in PBEsol. Its other charges were started only there, and on another site its levels may differ.", "Only the nearest neighbours are listed, so longer bonds may be left out.", "The remaining notes are on the crystal's structure and ground state.", "The gap of an oxide of Zn, Cd, In or tetravalent Sn in r²SCAN is often half the real one."], "caution": "Some of these results are doubtful; see the notes after them.", "values": {"host_band_gap_eV": 3.06, "stable_charges": [1, 0], "transition_levels": [{"charges": "+1/0", "above_valence_band_eV": 3.04, "below_conduction_band_eV": 0.01, "kind": "shallow donor"}]}, "structure": {"cell": {"a": 6.506, "c": 6.074}, "sites": [["Sn", "4a", 0, 0, 0], ["Ge", "4a", 0, 0, 0.497], ["O", "8b", 0, 0.1902, 0.2671], ["O", "8b", 0, 0.1944, 0.7327]], "relaxed_in": "r²SCAN", "starting_structure": "a calculated one from the Alexandria database"}, "ground_state": {"method": "r²SCAN", "program": "our DFT code", "energy_above_hull_meV_per_atom": 50, "magnetic_order": "none"}, "notes_on_the_results": {"notes": ["VASP then ran HSE06 on two of the defect's structures and on the perfect cell, with the atoms held. Those are the states that were stable in r²SCAN or might become so, and the hybrid hasn't tested any other charge. The valence-band top is the perfect cell's highest level, moved by r²SCAN's step from its k-point to the true top, and the gap of 3.1 eV is HSE06's by our DFT code. These values leave out spin–orbit coupling, which hardly changes the ground state's gap.", "As the Fermi level rises through the gap, the defect's charge goes from +1 to 0. (+1/0) is shallow: no deeper state of its electron was found, and a hydrogen-like model with a calculated band mass of 0.24 free-electron masses binds it by roughly 0.015 eV. No negative state was found to be stable in the gap.", "Counting from the valence-band top, the study from r²SCAN's energies, in the same gap, has (+1/0) shallow, about 0.015 eV from the conduction-band bottom by a hydrogen-like model.", "At a charge of +1, it has 2 Ge at 2.02 to 2.24 Å and 1 Sn at 2.15 Å, where O had 2 Ge at 1.91 to 1.99 Å and 1 Sn at 2.06 Å.", "In HSE06 some of the charge is in a band at a charge of 0, so that state is left out.", "At a charge of −1 the extra electrons spread widely from each of the search's usual starting structures that settled in PBEsol, whose conduction band lies too low. So four distorted starting structures were relaxed again at a k-point where that band lies 0.91 eV higher. The lowest structure that kept those electrons localised was relaxed in r²SCAN at the usual k-point, but gave no such state there. A DX centre isn't ruled out.", "These further numbers aren't settled. A state at a charge of 0 isn't counted, since some of the charge is in a band. If it is counted, then by HSE06's own states, at +1 and 0, (+1/0) lies 0.71 eV inside the conduction band. The energy of so spread an electron depends on the cell. At its one k-point, the perfect crystal's lowest empty level lies 1.02 eV above the conduction-band bottom, and the electron gains up to 0.13 eV by exchange with itself.", "A shallow level's depth isn't the hybrid's own, since the model takes its mass and permittivity from the study in r²SCAN. HSE06 often makes so wide a gap too narrow, by a few tenths of an eV or, in the widest, by over 2 eV, so levels may lie further from one edge or both than is given, and one just inside the true gap may be missed."], "on_the_method": {"known_error": "Twenty donors' levels were 0.13 eV from measured ones on average, but the eight deeper than 0.1 eV were 0.3 off and the worst 1.2."}}, "run_times": {"this_property": ["Our DFT code, r²SCAN single point (12 atoms, 4×4×4 k-mesh): 8 s on 4 vCPUs (AMD EPYC).", "Our DFT code, HSE06 single point (12 atoms, 4×4×4 k-mesh): 16 s on 16 vCPUs (AMD EPYC).", "Our DFT code, r²SCAN single point with band energies (12 atoms, 192 k-points, bands at 4 k-points): 11 s on 4 vCPUs (AMD EPYC).", "Our DFT code, r²SCAN DFPT Γ-point phonons, permittivity and Born charges with their ground state (12 atoms, 5×5×5 k-mesh, further k-points of its own for the field's response): 35 s on 16 vCPUs (AMD EPYC).", "pydefect, finite-size charge corrections, 15 runs: 2 to 3 s each on 4 vCPUs (Intel Xeon), summing to 32 s.", "Its runs, timed or not, include those on the perfect crystal, and the semilocal search for the defect's structures."]}}